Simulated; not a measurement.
{"formula": "ThRhAs", "space_group": "P6_3mc", "property": "band gap", "method": {"name": "HSE06, without phonons or spin–orbit coupling, but for the values that name the coupling", "program": "dft", "known_error": "In our tests HSE06 closed several narrow gaps, of up to 0.3 eV, and an optical one of 0.75 eV. A zero can also be false where the real crystal has a lower symmetry."}, "values": {"band_gap_eV": 0.0, "band_gap_with_spin_orbit_eV": 0.0}, "structure": {"cell": {"a": 4.309, "c": 7.79}, "sites": [["Th", "2a", 0, 0, 0], ["Rh", "2b", "1/3", "2/3", 0.2229], ["As", "2b", "1/3", "2/3", 0.7608]], "relaxed_in": "r²SCAN", "starting_structure": "a calculated one from the Open Quantum Materials Database"}, "ground_state": {"method": "r²SCAN", "program": "dft", "energy_above_hull_meV_per_atom": 0, "band_gap_eV": 0.0, "band_gap_with_spin_orbit_eV": 0.0, "magnetic_order": "none"}, "notes_on_the_results": {"notes": ["The valence and conduction bands overlap, by at least 0.51 eV.", "When HSE06 is made self-consistent with spin–orbit coupling, any gap is still under 0.05 eV."]}, "run_times": {"this_property": ["HSE06 single point with band energies (6 atoms, 196 k-points, bands at 3 k-points): 38 s on 16 vCPUs (Intel Xeon).", "HSE06+SOC single point with band energies (6 atoms, 196 k-points, bands at 1 k-point): 3.5 min on 16 vCPUs (Intel Xeon).", "Together these used 66 vCPU-minutes."]}}